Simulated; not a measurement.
{"formula": "CuHgSeBr", "space_group": "Pmma", "property": "electric field gradients and quadrupole couplings", "method": {"name": "r²SCAN+rVV10", "program": "dft", "known_error": "These runs use's own PAW data, which differ from the ground state's."}, "notes": ["The gradients are for atoms at rest. Vzz is the tensor's principal value of largest size. A coupling is the size of eQVzz/h, for the isotope's tabulated quadrupole moment Q (Stone, IAEA, INDC(NDS)-0833, 2021). A site's number counts its element's sites in the structure's order.", "Spin–orbit coupling is left out, which can move the gradients at and beside Hg. In our tests it moved some heavy elements' by next to nothing, and Bi's in Bi₂Se₃ by over half.", "The remaining notes are on the crystal's structure and ground state.", "r²SCAN binds monovalent Cu in halides too weakly against divalent Cu and the metal, by 0.3 to 0.5 eV for each Cu atom in our tests against measurement. So it makes the real CuCl, CuBr and CuI unstable, and halides with less Cu too stable.", "r²SCAN+rVV10 puts Cu's and Ag's filled d levels too high, so such a compound's gap is typically 0.6 to 1.1 eV too narrow, and can close."], "values": {"sites": {"Cu": {"Vzz_1e21_V_per_m2": 2.46, "asymmetry": 0.21, "isotope": "63Cu", "quadrupole_coupling_size_MHz": 13.1, "highest_NQR_line_MHz": 6.58}, "Hg1": {"Vzz_1e21_V_per_m2": -58.3, "asymmetry": 0.02, "Vzz_axis": "along c (towards a neighbouring Se)", "isotope": "201Hg", "quadrupole_coupling_size_MHz": 546, "highest_NQR_line_MHz": 273}, "Hg2": {"Vzz_1e21_V_per_m2": -53.0, "asymmetry": 0.1, "Vzz_axis": "along a (towards a neighbouring Se)", "isotope": "201Hg", "quadrupole_coupling_size_MHz": 496, "highest_NQR_line_MHz": 248}, "Se": {"Vzz_1e21_V_per_m2": -22.5, "asymmetry": 0.19}, "Br1": {"Vzz_1e21_V_per_m2": 14.8, "asymmetry": 0.77, "isotope": "79Br", "quadrupole_coupling_size_MHz": 110, "highest_NQR_line_MHz": 60.4}, "Br2": {"Vzz_1e21_V_per_m2": 21.1, "asymmetry": 0.19, "isotope": "79Br", "quadrupole_coupling_size_MHz": 157, "highest_NQR_line_MHz": 79.2}}}, "structure": {"cell": {"a": 9.883, "b": 4.264, "c": 9.631}, "sites": [["Cu", "4i", 0.1109, 0, 0.279], ["Hg", "2b", 0, 0.5, 0], ["Hg", "2f", 0.25, 0.5, 0.7152], ["Se", "4j", -0.004, 0.5, 0.7399], ["Br", "2e", 0.25, 0, 0.0486], ["Br", "2e", 0.25, 0, 0.4878]], "relaxed_in": "r²SCAN+rVV10", "starting_structure": "a measured one from the Crystallography Open Database"}, "ground_state": {"method": "r²SCAN+rVV10", "program": "dft", "energy_above_hull_meV_per_atom": 23, "magnetic_order": "none"}, "notes_on_the_results": {"notes": ["We haven't compared a gradient at Hg1 and Hg2 with measurement, so the known error doesn't cover it."]}, "run_times": {"this_property": ["r²SCAN+rVV10 single point with electric field gradients (16 atoms, 108 k-points): 77 s on 4 vCPUs (Intel Xeon)."]}}